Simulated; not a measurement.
{"formula": "Ba2Ru3B5", "space_group": "C2", "property": "Mössbauer parameters", "of": {"nucleus": "99Ru"}, "method": {"name": "r²SCAN", "program": "dft", "known_error": "In our tests its isomer shifts missed 11 measured ones by 0.06 mm/s on average, of a range of 1.9."}, "notes": ["The parameters are for atoms at rest. Velocities are for the γ ray of 89.4 keV. The coupling is eQVzz, for the excited level's tabulated quadrupole moment Q of +231 mb (Stone, IAEA, INDC(NDS)-0833, 2021). A site's number counts its element's sites in the structure's order.", "The isomer shift is against Ru metal, from the density at the nucleus by a straight line that is fitted to the measured shifts of 11 sites. Four of those are complex ions, which we calculated in salts of our own choice. We haven't compared this nucleus's calculated couplings with measured ones.", "Where the asymmetry is near 1, the signs and Vzz's axis say little."], "structure": {"cell": {"a": 11.209, "b": 4.121, "c": 7.905, "beta": 123.74}, "sites": [["Ba", "4c", 0.1712, 0, 0.7858], ["Ru", "2a", 0, 0.2331, 0], ["Ru", "4c", 0.1364, 0.4962, 0.4112], ["B", "2b", 0, 0.4988, 0.5], ["B", "4c", 0.0399, 0.7371, 0.1256], ["B", "4c", 0.1456, 0.0153, 0.3191]], "relaxed_in": "r²SCAN", "starting_structure": "a calculated one from the Alexandria database"}, "values": {"sites": {"Ru1": {"isomer_shift_mm_per_s": -0.2, "quadrupole_coupling_mm_per_s": 0.86, "Vzz_1e21_V_per_m2": 11.2, "asymmetry": 0.28, "Vzz_axis": "along a"}, "Ru2": {"isomer_shift_mm_per_s": -0.04, "quadrupole_coupling_mm_per_s": 0.38, "Vzz_1e21_V_per_m2": 4.84, "asymmetry": 0.87, "Vzz_axis": "towards a neighbouring B"}}, "mean_isomer_shift_mm_per_s": -0.09}, "ground_state": {"method": "r²SCAN", "program": "dft", "energy_above_hull_meV_per_atom": 67, "magnetic_order": "none"}, "notes_on_the_results": {"notes": ["By Löwdin's projections, Ru1's d orbitals hold 7.22 electrons, and dxy + dx²−y² − (dxz + dyz)/2 − dz² is −0.62, with z along the axis of Vzz; Ru2's d orbitals hold 7.13 electrons, and dxy + dx²−y² − (dxz + dyz)/2 − dz² is −0.10, with z along the axis of Vzz. These counts move charge from anions to cations, so they compare only between sites with like neighbours, and to about 0.03 electron. A positive imbalance makes Vzz more positive, but uneven p orbitals, which aren't counted, often outweigh it."]}, "run_times": {"this_property": ["r²SCAN single point with electric field gradients, 2 runs (10 atoms): 13 s (1,200 k-points) and 44 s (2,673 k-points) on 16 vCPUs (AMD EPYC).", "r²SCAN single point (10 atoms, 672 k-points): 12 s on 16 vCPUs (AMD EPYC).", "Together these used 18 vCPU-minutes."]}}